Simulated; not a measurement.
{"formula": "HgCdS2", "space_group": "I-42d", "property": "lattice thermal conductivity", "of": {"temperature_K": 600}, "method": {"name": "the phonons' Boltzmann equation with three-phonon, four-phonon and isotope scattering, and wave-like tunnelling between branches, on forces from r²SCAN+rVV10", "program": "The DFT code, phono3py 4.13 and FourPhonon 1.3, with our own scripts for the force constants", "known_error": "In our tests near 300 K, some in PBEsol, crystals that were too anharmonic for this method or had imaginary modes came out at 0.3 to 4 times the measured value."}, "notes": ["Hg and Cd are ordered here on sites with like surroundings, over which a real sample may mix them at random. The conductivity is the ordered model's. Scattering by disorder is left out, so the disordered alloy's may be several times lower, above all where it mixes unlike masses.", "Wavevectors q are in the reciprocal axes of the conventional cell.", "The values leave out spin–orbit coupling.", "The remaining notes are on the crystal's structure and ground state.", "Without spin–orbit coupling, a narrow gap in r²SCAN+rVV10 of a compound of Sb, Te, Hg or Tl can be too wide as well as too narrow."], "caution": "Some of these results are doubtful; see the notes after them.", "structure": {"cell": {"a": 5.866, "c": 11.767}, "sites": [["Hg", "4a", 0, 0, 0], ["Cd", "4b", 0, 0, 0.5], ["S", "8d", 0.2535, 0.25, 0.125]], "relaxed_in": "r²SCAN+rVV10", "starting_structure": "a calculated one from the Alexandria database"}, "values": {"conductivity_W_per_m_K": null}, "ground_state": {"method": "r²SCAN+rVV10", "program": "dft", "energy_above_hull_meV_per_atom": 26, "magnetic_order": "none"}, "notes_on_the_results": {"notes": ["The conductivity isn't settled, since in displacements as large as thermal motion's at 600 K the cubic forces are 36.5% of the harmonic ones, and we trust force constants of the lattice at rest only up to 30%. The fitted force constants give no imaginary phonon.", "Its phonons' widths are on average 15.5% of their frequencies, counting none as over 100%, where we trust this perturbation theory only up to 8%. Without four-phonon scattering, whose calculated rates are unsure once they are so high, the mean width would be 6.5%. The solution itself came to 0.40 W/(m K), as a mean over directions. That and the figures below may be far off, and count as no values. In our tests, crystals that were too anharmonic mostly came out at 0.4 to 0.9 times their measured conductivities, but CuI at 4 times. The force constants were fitted to the forces in 140 randomly displaced supercells, with Born charges found by perturbation theory with r²SCAN.", "By direction, the solution came to 0.38 W/(m K) in the plane of a and b, and 0.43 along c.", "The heat capacity is 1.61 MJ/(m³ K). In displacements as large as classical thermal motion's, the cubic forces are 36% of the harmonic ones. The strongest bonds set that figure, which says little of a loosely held atom. Over all the modes, most of which carry little heat, the phonons' widths are on average 15.5% of their frequencies, and would be 6.5% without four-phonon scattering. Four-phonon collisions make 49% of the scattering of those that carry the heat.", "Half of the heat is carried by phonons below 58 cm⁻¹, and nine tenths below 116, in a spectrum that reaches 297 and whose widest gap runs from 127 to 204. Half is carried by free paths of over 2.2 nm, in modes that hold 2.0% of the heat capacity. Half is carried by phonons that are faster than 1.4 km/s, and half by those that live longer than 1.3 ps. These medians follow whichever modes still carry the heat, so more scattering can raise them.", "By frequency, in steps of 25 cm⁻¹ from zero, the shares of the heat are 32, 14, 18, 17, 12, 0, 0, 0, 1 and 2%, with 3% above 250. By branch, counted from the lowest at each wavevector, the first 6 carry 16, 14, 4, 3, 4 and 3%, and the other 18 together 57%.", "These are the 8 modes with the largest shares of the heat on this mesh of 1,210 wavevectors, each with its number of equivalent wavevectors, its frequency, speed and lifetime, and their joint share: branch 1 at q = (1/11, 0, 0), ×4, 6 cm⁻¹, 1.4 km/s, 28 ps, 3.2%; branch 2 at q = (1/11, 0, 0), ×4, 8 cm⁻¹, 1.5 km/s, 24 ps, 3.0%; branch 1 at q = (1/11, 0, 1/5), ×8, 8 cm⁻¹, 1.0 km/s, 21 ps, 2.4%; branch 2 at q = (1/11, 0, 1/5), ×8, 16 cm⁻¹, 1.8 km/s, 6.1 ps, 2.0%; branch 2 at q = (2/11, 1/11, 1/5), ×16, 17 cm⁻¹, 1.6 km/s, 4.3 ps, 1.7%; branch 2 at q = (0, 0, 1/5), ×2, 9 cm⁻¹, 1.5 km/s, 22 ps, 1.6%; branch 1 at q = (0, 0, 1/5), ×2, 9 cm⁻¹, 1.5 km/s, 22 ps, 1.6%; branch 3 at q = (0, 0, 1/5), ×2, 19 cm⁻¹, 3.2 km/s, 4.4 ps, 1.5%. The modes nearest Γ also stand for the longer waves that the mesh misses, so their shares, and those of the lowest frequencies, depend on the mesh. The four-phonon rates are sampled at random, so the lifetime and share of a mode that is scattered mostly that way can be far off.", "It would be 104% higher without four-phonon scattering, the same with one isotope of each element, and the same by relaxation times, which treat every collision as resisting the flow. The rise without four-phonon scattering is more than those collisions' share suggests, partly since it rests on modes with little other scattering, which are sampled coarsely. Tunnelling between modes gives 49% of it, or 0.19 W/(m K), which is left out of the shares of the heat above. Our own correction for the longest sound waves, which phono3py's mesh samples poorly, gives 4% of the conductivity. In grains of 100 nm, whose walls scatter every phonon, it is 0.38 W/(m K), or 95% as much. That includes 0.19 W/(m K) of tunnelling, which was calculated again with the walls' scattering added to the modes' widths. Of the heat in those grains, tunnelling aside, half is carried below 62 cm⁻¹ and nine tenths below 117, and the lowest three branches carry 30%. With tunnelling, the conductivity within such a grain is 0.37 W/(m K) along a, 0.37 along b and 0.42 along c. Tunnelling isn't calculated again for the mean values without four-phonon scattering and with one isotope of each element, but is held at 0.19 W/(m K).", "By the fitted force constants, the lowest optical mode at Γ is 25 cm⁻¹, moving the atoms mostly perpendicular to c, with 81% of its kinetic energy on Hg and 13% on Cd; and the lowest mode of the waves that double the cell, at the zone-boundary point q = (0, 0, 1), is 19 cm⁻¹, moving the atoms mostly perpendicular to c, with 93% of its kinetic energy on Hg. Under 40 cm⁻¹ the fit can be off by tens of cm⁻¹, and can hide a weak instability. A mode can be low because its atoms are heavy, so these shares needn't show which atom is held most loosely.", "At 600 K its phonons are strongly damped. Heat then also shifts their frequencies, which is left out, and can change the value by a third or more.", "A separate calculation of its harmonic spectrum, by frozen waves, found no imaginary mode at its own wavevectors."]}, "run_times": {"this_property": ["Drawing of randomly displaced supercells: 2 s on 4 vCPUs (Intel Xeon).", "r²SCAN+rVV10 single point, 116 runs: from 7 s (32 atoms, 9 k-points) to 18 s (40 atoms, 12 k-points) on 16 vCPUs (AMD EPYC), summing to 21 min.", "r²SCAN+rVV10 single point, 28 runs (24 atoms): from 14 s (9 k-points) to 24 s (12 k-points) on 4 vCPUs (AMD EPYC), summing to 9.3 min.", "r²SCAN DFPT permittivity and Born charges with their ground state (8 atoms, 200 k-points, further k-points of its own for the field's response): 32 s on 16 vCPUs (AMD EPYC).", "phono3py and FourPhonon, phonon Boltzmann transport with three-phonon scattering and randomly sampled four-phonon processes, after a fit of force constants to given forces (8 atoms, 1,210 three-phonon q-points): 2.9 min on 16 vCPUs (AMD EPYC).", "Together these used 7.2 vCPU-hours."]}}